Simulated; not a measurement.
{"material": "amorphous LaScO₃ on GaN", "family": "amorphous insulators on GaN and silicon carbide", "design": {"channel": "GaN", "host": "La", "guest": "Sc", "share": 0.5, "nitrogen": 0}, "what": "one cell of amorphous LaScO₃", "formula": "La20Sc20O60", "method": "Quenched from the melt with the learned potential PET-MAD, which also gave the vibrations, and relaxed with its cell in r²SCAN (our DFT code). The gap with vibrations is from one snapshot, so its difference from the gap at rest is noisy. A gap is at Γ. It passes over one filled level for every 20 anions, and up to as many empty ones that are spread over fewer than ten atoms. The optical permittivity is from r²SCAN in VASP.", "check_against_measurements": {"summary": "Barriers for holes were compared with 18 photoemission values from three groups, mostly of simple oxides on GaN. A change of insulator within one group's values was 0.63 eV off, against 1.03 eV for predicting no change, but among the metal oxides alone it was hardly better than predicting no change. Barriers for electrons failed the same check (1.6 eV off, no better than no change), and oxynitrides, the interface's own dipole and the other properties are unchecked.", "properties": {"barrier for holes": {"bar": "missed, with an error in a change of 0.63 eV, where 0.5 was allowed and predicting no change gives 1.03", "least_change_taken_as_resolved": "0.65 eV"}}, "failed": {"barrier for electrons": "an error in a change of 1.63 eV, against a bar of 0.50 and 1.60 for predicting no change"}}, "known_limit": "Against 12 measured cases on GaN and SiC, ten of this method's conduction edges were within about 0.8 eV, as often high as low. MgO's was about 3 eV too low, and that of an oxide of Al and Ti 1.5 eV too high. So a change in the barrier for electrons between insulators was no better than predicting none.", "caveats": ["By our own rule, a cell is partly crystallised if its cations' strongest Bragg peak is over half a perfect crystal's. Glassy ones have 0.15 to 0.4 of it, and some lie between.", "The hybrid's gaps of these glasses can miss those of real films by about 2 eV either way. Silica's is 9.9 eV against a measured 8.9 (Afanas'ev and Stesmans, 2000), and MgO's barriers on GaN are 2.3 eV for holes and 0.1 for electrons, against a measured 1.2 and 2.8 (Supardan and colleagues, 2019)."], "quench_ps": 14.1, "partly_crystallised": false, "density_g_cm3": 4.922, "optical_permittivity_zz": 4.083, "gap_ev": {"r2scan": 3.955, "hse06": 5.014, "dielectric_dependent_pbe0": 5.714, "dielectric_dependent_pbe0_with_vibrations": 5.523}, "cations": {"La": {"anions_around": 6.5, "median_bond_angstrom": 2.457}, "Sc": {"anions_around": 5.3, "median_bond_angstrom": 2.083}}, "largest_force_left_ev_angstrom": 0.032, "structure_from_learned_potential": {"lattice_angstrom": [[11.65, 0.0, 0.0], [0.0, 11.65, 0.0], [0.0, 0.0, 11.65]], "sites_fractional": [["O", 0.9943, 0.3675, 0.5458], ["Sc", 0.1443, 0.3519, 0.4621], ["O", 0.9721, 0.5912, 0.0716], ["O", 0.913, 0.3883, 0.8679], ["La", 0.9971, 0.2711, 0.7261], ["Sc", 0.0255, 0.2086, 0.1692], ["O", 0.7418, 0.1697, 0.4094], ["Sc", 0.7244, 0.0051, 0.3914], ["O", 0.7874, 0.6976, 0.4292], ["O", 0.8808, 0.6804, 0.6739], ["La", 0.3282, 0.4203, 0.2139], ["O", 0.243, 0.2247, 0.5055], ["Sc", 0.0636, 0.6942, 0.7009], ["O", 0.1475, 0.3825, 0.846], ["O", 0.5516, 0.2541, 0.567], ["La", 0.3743, 0.7744, 0.1476], ["La", 0.5924, 0.3054, 0.3672], ["La", 0.8569, 0.4838, 0.1966], ["O", 0.9967, 0.1089, 0.0048], ["La", 0.71, 0.8031, 0.0853], ["O", 0.1345, 0.8015, 0.3813], ["O", 0.1887, 0.4915, 0.0679], ["Sc", 0.01, 0.739, 0.9831], ["La", 0.7087, 0.1434, 0.6674], ["O", 0.3513, 0.2323, 0.7725], ["O", 0.4481, 0.1412, 0.9988], ["O", 0.5485, 0.1116, 0.7743], ["O", 0.8329, 0.1789, 0.8326], ["O", 0.7628, 0.9335, 0.241], ["Sc", 0.1965, 0.638, 0.4189], ["Sc", 0.9024, 0.0171, 0.8639], ["O", 0.2434, 0.4644, 0.3936], ["La", 0.5535, 0.4519, 0.6464], ["O", 0.0308, 0.8822, 0.8895], ["O", 0.8074, 0.4008, 0.3777], ["O", 0.8966, 0.1666, 0.5822], ["O", 0.5539, 0.4708, 0.4564], ["O", 0.9398, 0.8331, 0.1193], ["O", 0.0925, 0.0172, 0.4836], ["Sc", 0.8695, 0.0203, 0.1315], ["La", 0.8972, 0.5482, 0.5102], ["La", 0.607, 0.6268, 0.3552], ["La", 0.1323, 0.9598, 0.0725], ["O", 0.5981, 0.9666, 0.5002], ["O", 0.2145, 0.1907, 0.1365], ["O", 0.0502, 0.2639, 0.3382], ["Sc", 0.4917, 0.2575, 0.8699], ["O", 0.7094, 0.621, 0.1747], ["La", 0.9455, 0.8133, 0.3301], ["Sc", 0.3804, 0.124, 0.1511], ["O", 0.55, 0.732, 0.534], ["O", 0.0223, 0.613, 0.8552], ["O", 0.5161, 0.8226, 0.7605], ["O", 0.31, 0.9351, 0.6826], ["O", 0.2773, 0.6309, 0.2505], ["O", 0.3118, 0.9697, 0.1785], ["O", 0.8493, 0.9276, 0.4779], ["Sc", 0.4663, 0.8582, 0.4473], ["La", 0.8102, 0.5462, 0.8133], ["O", 0.444, 0.5995, 0.7595], ["O", 0.5174, 0.4581, 0.2209], ["O", 0.3923, 0.3718, 0.974], ["La", 0.3924, 0.1311, 0.6017], ["O", 0.0274, 0.035, 0.2294], ["O", 0.7497, 0.3894, 0.0539], ["Sc", 0.041, 0.464, 0.9626], ["O", 0.68, 0.654, 0.9253], ["La", 0.7251, 0.808, 0.6055], ["Sc", 0.893, 0.2592, 0.4314], ["O", 0.3373, 0.9828, 0.4509], ["Sc", 0.1598, 0.9378, 0.7792], ["O", 0.5083, 0.7961, 0.2941], ["O", 0.821, 0.9689, 0.7113], ["O", 0.0524, 0.0743, 0.7473], ["Sc", 0.381, 0.7456, 0.6742], ["O", 0.8495, 0.1875, 0.158], ["O", 0.2336, 0.7185, 0.767], ["La", 0.2319, 0.2262, 0.9299], ["O", 0.9877, 0.3494, 0.0803], ["Sc", 0.2028, 0.8839, 0.5209], ["O", 0.0219, 0.6014, 0.3129], ["O", 0.4244, 0.6261, 0.004], ["O", 0.7904, 0.9663, 0.9876], ["O", 0.0942, 0.6046, 0.5604], ["O", 0.1643, 0.7506, 0.0637], ["Sc", 0.8514, 0.2673, 0.9907], ["La", 0.4461, 0.9766, 0.8712], ["Sc", 0.5261, 0.7068, 0.8846], ["La", 0.2885, 0.5422, 0.883], ["O", 0.3176, 0.7455, 0.5108], ["La", 0.2013, 0.0941, 0.35], ["O", 0.7488, 0.4782, 0.6437], ["O", 0.4204, 0.2249, 0.2791], ["O", 0.603, 0.381, 0.8367], ["O", 0.0727, 0.8585, 0.6431], ["Sc", 0.9641, 0.0018, 0.5971], ["La", 0.5792, 0.4791, 0.034], ["O", 0.5222, 0.8394, 0.0068], ["Sc", 0.1242, 0.6158, 0.1697], ["O", 0.2464, 0.0133, 0.9134]]}, "structure_after_r2scan": {"lattice_angstrom": [[11.227, -0.375, -0.084], [-0.375, 11.839, -0.31], [-0.084, -0.31, 11.791]], "sites_fractional": [["O", 0.9935, 0.3652, 0.5419], ["Sc", 0.1521, 0.3627, 0.4657], ["O", 0.9667, 0.593, 0.0615], ["O", 0.886, 0.3879, 0.8922], ["La", 0.9561, 0.291, 0.7265], ["Sc", 0.0294, 0.2114, 0.1697], ["O", 0.7338, 0.1568, 0.4034], ["Sc", 0.722, 0.9924, 0.3859], ["O", 0.7881, 0.6857, 0.4289], ["O", 0.8631, 0.6687, 0.6809], ["La", 0.311, 0.4083, 0.2129], ["O", 0.2671, 0.2519, 0.4929], ["Sc", 0.058, 0.7012, 0.6943], ["O", 0.125, 0.3811, 0.8389], ["O", 0.5469, 0.2482, 0.5605], ["La", 0.3825, 0.7975, 0.1507], ["La", 0.5963, 0.3031, 0.3696], ["La", 0.8581, 0.488, 0.2042], ["O", 0.0015, 0.1058, 0.004], ["La", 0.7129, 0.7939, 0.0846], ["O", 0.1273, 0.8147, 0.3836], ["O", 0.1911, 0.4925, 0.0608], ["Sc", 0.0149, 0.7393, 0.9763], ["La", 0.6938, 0.1209, 0.6456], ["O", 0.354, 0.2645, 0.7871], ["O", 0.5107, 0.1211, 0.9982], ["O", 0.5326, 0.1191, 0.7631], ["O", 0.8167, 0.1714, 0.8419], ["O", 0.7693, 0.9266, 0.2378], ["Sc", 0.1833, 0.6492, 0.4097], ["Sc", 0.8948, 0.0231, 0.8635], ["O", 0.2377, 0.4824, 0.3891], ["La", 0.5584, 0.4235, 0.659], ["O", 0.0363, 0.8781, 0.8839], ["O", 0.8165, 0.3816, 0.3675], ["O", 0.8924, 0.161, 0.5755], ["O", 0.6143, 0.476, 0.4815], ["O", 0.9412, 0.8298, 0.1091], ["O", 0.1186, 0.0394, 0.5027], ["Sc", 0.8725, 0.0156, 0.1284], ["La", 0.8685, 0.5274, 0.5186], ["La", 0.5895, 0.6236, 0.3593], ["La", 0.1379, 0.9677, 0.0695], ["O", 0.6121, 0.962, 0.5178], ["O", 0.2103, 0.2013, 0.1298], ["O", 0.0625, 0.2648, 0.3384], ["Sc", 0.4996, 0.2501, 0.8872], ["O", 0.703, 0.6181, 0.1804], ["La", 0.9378, 0.8034, 0.3239], ["Sc", 0.3938, 0.1526, 0.1193], ["O", 0.5416, 0.7317, 0.5332], ["O", 0.0317, 0.6086, 0.8482], ["O", 0.5199, 0.8109, 0.7581], ["O", 0.3054, 0.9574, 0.6863], ["O", 0.2829, 0.6525, 0.2495], ["O", 0.3243, 0.9909, 0.1654], ["O", 0.856, 0.9275, 0.4698], ["Sc", 0.4665, 0.8644, 0.453], ["La", 0.8069, 0.5437, 0.8259], ["O", 0.4437, 0.5826, 0.7402], ["O", 0.5049, 0.4622, 0.2439], ["O", 0.4003, 0.314, 0.0267], ["La", 0.3666, 0.1429, 0.6193], ["O", 0.0344, 0.0423, 0.2263], ["O", 0.7268, 0.3731, 0.0833], ["Sc", 0.0325, 0.4598, 0.9702], ["O", 0.6759, 0.649, 0.9316], ["La", 0.7342, 0.8044, 0.6038], ["Sc", 0.8988, 0.2493, 0.4252], ["O", 0.3495, 0.9898, 0.4521], ["Sc", 0.1548, 0.958, 0.7797], ["O", 0.5234, 0.8149, 0.3013], ["O", 0.8217, 0.9673, 0.7051], ["O", 0.0553, 0.0918, 0.7562], ["Sc", 0.3992, 0.721, 0.655], ["O", 0.8463, 0.177, 0.1567], ["O", 0.2404, 0.707, 0.7476], ["La", 0.2051, 0.2287, 0.9219], ["O", 0.982, 0.35, 0.0893], ["Sc", 0.2062, 0.896, 0.5257], ["O", 0.0284, 0.6075, 0.2956], ["O", 0.4165, 0.6115, 0.9869], ["O", 0.7895, 0.9548, 0.9829], ["O", 0.0743, 0.6145, 0.5492], ["O", 0.1751, 0.7574, 0.0566], ["Sc", 0.8285, 0.2631, 0.0053], ["La", 0.4585, 0.9709, 0.8685], ["Sc", 0.5221, 0.6971, 0.8806], ["La", 0.2659, 0.5521, 0.8563], ["O", 0.3134, 0.7571, 0.5064], ["La", 0.2239, 0.1026, 0.3454], ["O", 0.7787, 0.4209, 0.6694], ["O", 0.419, 0.2258, 0.2715], ["O", 0.5958, 0.3938, 0.8573], ["O", 0.0673, 0.8654, 0.6423], ["Sc", 0.9715, 0.0124, 0.5939], ["La", 0.5702, 0.482, 0.0509], ["O", 0.5203, 0.8293, 0.0016], ["Sc", 0.1353, 0.6238, 0.1573], ["O", 0.2579, 0.0335, 0.9152]]}, "run_times": ["r²SCAN and HSE06 on the channel's crystal in our DFT code (4 atoms): 11 s on 16 vCPUs (Intel Xeon).", "melt, quench and vibrations of the glass with PET-MAD, 6 runs (100 atoms): 2,043 to 2,118 s each on 4 vCPUs (AMD EPYC).", "r²SCAN relaxation of the glass in our DFT code, 6 runs (100 atoms): 109 to 695 s each on 16 vCPUs (AMD EPYC, Intel Xeon).", "levels of the glass in our DFT code, once with HSE06 and twice with dielectric-dependent PBE0, 6 runs (100 atoms): 292 to 590 s each on 16 vCPUs (AMD EPYC, Intel Xeon).", "melt and quench of the insulator on the channel with PET-MAD, 10 runs (282 atoms): 1,268 to 2,805 s each on 16 vCPUs (AMD EPYC).", "r²SCAN relaxation of the stack in our DFT code, 10 runs (372 atoms): 498 to 1,665 s each on 16 vCPUs (Intel Xeon)."]}